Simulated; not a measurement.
{"formula": "KAuBr2", "space_group": "R-3m", "property": "refractive index and optical absorption", "method": {"name": "r²SCAN with spin–orbit coupling, by independent particles, with the shift that would give HSE06's gap without the coupling, and without excitons, local fields or phonons", "program": "dft", "known_error": "In our tests it missed 15 measured gaps of compounds of Tl, Pb or Bi by 0.4 eV on average, mostly too low, and eight refractive indices were 4% too high."}, "notes": ["Each transition is smeared by 0.1 eV, which limits how well an onset is placed.", "The onsets rest on HSE06's gap, which is too narrow in such halides, and leave out excitons, which lower a real edge and so take back part of that error. In our tests on five, that gap lay from 1.5 eV under the measured edge of absorption to 0.3 above it.", "The remaining notes are on the crystal's structure and ground state.", "In our tests on compounds of Rh, Ir, Pd, Pt or Au with oxygen or a halogen, the gap in r²SCAN+rVV10 was typically 30 to 50% narrower than HSE06's, which may itself be too wide.", "With spin–orbit coupling a gap in r²SCAN+rVV10 is usually too narrow, so it needn't be nearer the real one than the gap without."], "values": {"refractive_index_at_long_wavelengths": 1.66, "electronic_permittivity": 2.74, "refractive_index_at_589_nm": 1.69, "refractive_index_at_589_nm_by_polarisation": {"across c": 1.6, "along c": 1.85}, "birefringence_at_long_wavelengths": 0.233, "birefringence_at_589_nm": 0.254, "abbe_number": 30, "onset_of_direct_absorption_at_1_per_μm_eV": 4.88, "onset_above_band_gap_eV": 0.77, "onset_of_direct_absorption_at_10_per_μm_eV": 5.49, "direct_absorption_at_589_nm_per_μm": 0, "efficiency_of_an_ideal_solar_cell_0.5_μm_thick_by_direct_absorption_percent": 0.0}, "structure": {"cell": {"a": 5.004, "c": 23.204}, "sites": [["K", "3a", 0, 0, 0], ["Au", "3b", 0, 0, 0.5], ["Br", "6c", 0, 0, 0.3968]], "relaxed_in": "r²SCAN+rVV10", "starting_structure": "a calculated one from the Alexandria database"}, "ground_state": {"method": "r²SCAN+rVV10", "program": "dft", "energy_above_hull_meV_per_atom": 153, "magnetic_order": "none"}, "notes_on_the_results": {"notes": ["Every transition is moved up by 0.92 eV, which without the coupling would make the least direct gap 4.81 eV, as in HSE06. The coupling narrows r²SCAN's least direct gap by 0.34 eV, to 3.54 eV, which the shift makes 4.46 eV. It narrows r²SCAN's band gap by 0.32 eV, and the same change turns the 4.42 eV in HSE06 into 4.11 eV.", "Direct absorption that is under 1 per μm, but can still matter in a thick piece, begins at the least direct gap of 4.46 eV.", "Up to 11 eV, the mean ε₂, smoothed by 0.1 eV, has peaks of 0.92 at 5.6 eV, 4.0 at 7.2 eV, 5.8 at 7.9 eV and 2.9 at 9.2 eV.", "Without the coupling, by the same functional and shift, absorption would reach 1 per μm at 5.00 eV, which is 0.58 eV above its band gap of 4.42 eV; the index at 589 nm would be 1.68; the Abbe number would be 30.8; a film's efficiency would be 0.0%."]}, "run_times": {"this_property": ["r²SCAN single point, 2 runs (4 atoms): 5 s (64 k-points) and 5 s (256 k-points) on 4 vCPUs (Intel Xeon).", "r²SCAN single point with band energies, 2 runs (4 atoms, 64 k-points): 4 s (bands at 17 k-points) and 7 s (bands at 50 k-points) on 4 vCPUs (Intel Xeon).", "HSE06 single point (4 atoms, 32 k-points): 6 s on 16 vCPUs (Intel Xeon).", "r²SCAN+SOC single point with band energies (4 atoms, 64 k-points, with a search for the band edges over many further k-points): 6 s on 16 vCPUs (Intel Xeon).", "r²SCAN+SOC single point with independent-particle optics (4 atoms, 108 k-points, 13,500-point k-mesh for the optics, 100 bands): 3.6 min on 16 vCPUs (Intel Xeon).", "r²SCAN single point with independent-particle optics (4 atoms, 108 k-points, 13,500-point k-mesh for the optics, 50 bands): 44 s on 16 vCPUs (Intel Xeon).", "r²SCAN single point with independent-particle optics (4 atoms, 108 k-points, 50 bands, k·p interpolation between the k-points): 14 s on 4 vCPUs (Intel Xeon).", "Together these used 75 vCPU-minutes."]}}